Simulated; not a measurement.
{"formula": "AgAuGa2Se4", "space_group": "I-4", "property": "spin–orbit splittings at the band edges", "method": {"name": "r²SCAN with spin–orbit coupling", "program": "dft", "known_error": "In our tests on 11 semiconductors with no atom heavier than tellurium, r²SCAN's split-off energies were typically 5% under the measured ones (in Carrier and Wei, arXiv:cond-mat/0403409), while its gaps are usually too narrow, and its spin splittings have had only one test against measurement (Sakano et al., arXiv:1205.3005)."}, "notes": ["The bands, and so the gap, were made self-consistent with spin–orbit coupling, with no atom moved.", "Coordinates of k are in the reciprocal axes of the conventional cell.", "The remaining notes are on the crystal's structure and ground state.", "r²SCAN+rVV10 puts Cu's and Ag's filled d levels too high, so such a compound's gap is typically 0.6 to 1.1 eV too narrow, and can close."], "caution": "Some of these results are doubtful; see the notes after them.", "structure": {"cell": {"a": 5.934, "c": 11.039}, "sites": [["Ag", "2a", 0, 0, 0], ["Au", "2c", 0, 0.5, 0.25], ["Ga", "2b", 0, 0, 0.5], ["Ga", "2d", 0, 0.5, 0.75], ["Se", "8g", 0.2223, 0.2484, 0.6258]], "relaxed_in": "r²SCAN+rVV10", "starting_structure": "a calculated one from the Open Quantum Materials Database"}, "values": {"r²SCAN_gap_without_the_coupling_eV": 0.28, "r²SCAN_gap_with_the_coupling_eV": 0.23, "valence_top_at": "near k = (0.02, 0, 0)", "conduction_bottom_at": "near k = (0.01, 0, 0)", "valence_spin_splitting_meV": 12, "valence_spin_splitting_coefficient_α_eV_Å": 0.27, "conduction_spin_splitting_meV": 7, "conduction_spin_splitting_coefficient_α_eV_Å": 0.66}, "ground_state": {"method": "r²SCAN+rVV10", "program": "dft", "energy_above_hull_meV_per_atom": 54, "magnetic_order": "none"}, "notes_on_the_results": {"notes": ["r²SCAN's gap with the coupling, 0.23 eV, is well under HSE06's with spin–orbit coupling, 0.77, which can make the spin splittings many times too large.", "Without the coupling, the valence edge at Γ has three levels within 275 meV. With it, the second pair of levels there lies 254 meV lower than the first, and the third 320 meV lower. The closest fit to one threefold level has a split-off energy of 91 meV. That doesn't count as a value, since unrelated levels can fit an energy so far under their spread by chance.", "Without the coupling, the conduction edge isn't a threefold level that lies clear of the other bands, so it gets no split-off energy.", "Spins at the valence edge: the band's two branches lie 12 meV apart. The edge lies 0.022 Å⁻¹ from Γ, where time reversal makes them meet, and 3.0 meV higher than the band there. Near Γ they part by 2αk, with a linear coefficient α of 0.27 eV Å across [0 0 1] and next to nothing along it. The spins turn the opposite way to k as k goes round the point, in Dresselhaus's pattern. Their component along any one axis makes up at most 50% of their squared length, with each direction of k weighted by its splitting squared. Rashba's pattern makes up 0% of the spins' squared length, with the same weights.", "Spins at the conduction edge: the band's two branches lie 7.3 meV apart. The edge lies 0.006 Å⁻¹ from Γ, where time reversal makes them meet, and 1.6 meV lower than the band there. Near Γ they part by 2αk, with a linear coefficient α of 0.66 eV Å across [0 0 1] and next to nothing along it. The spins turn the opposite way to k as k goes round the point, in Dresselhaus's pattern. Their component along any one axis makes up at most 50% of their squared length, with each direction of k weighted by its splitting squared. Rashba's pattern makes up 0% of the spins' squared length, with the same weights."]}, "run_times": {"this_property": ["r²SCAN single point, 2 runs (8 atoms): 9 s (4×4×4 k-mesh) and 17 s (200 k-points) on 4 vCPUs (AMD EPYC).", "r²SCAN single point with band energies, 3 runs (8 atoms, 128 k-points): from 13 s (bands at 3 k-points) to 31 s (bands at 97 k-points) on 4 vCPUs (AMD EPYC), summing to 57 s.", "r²SCAN+SOC single point with band energies (8 atoms, 75 k-points, with a search for the band edges over many further k-points): 54 s on 16 vCPUs (AMD EPYC).", "Together these used 20 vCPU-minutes."]}}